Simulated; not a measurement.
{"formula": "Sr2BrClF2", "space_group": "P4mm", "property": "refractive index and optical absorption", "method": {"name": "r²SCAN by independent particles, moved to HSE06's gap, without excitons, local fields, phonons or spin–orbit coupling", "program": "dft", "known_error": "In our tests on 54 crystals with direct gaps over 1.2 eV, it missed the refractive index measured below the gap by 3% on average, while Abbe numbers were about a quarter too high, and absorption near the edge was often only half the measured."}, "notes": ["The onsets rest on HSE06's gap, which is too narrow in such halides, and leave out excitons, which lower a real edge and so take back part of that error. In our tests on five, that gap lay from 1.5 eV under the measured edge of absorption to 0.3 above it.", "The remaining notes are on the crystal's structure and ground state.", "The gap of a halide in r²SCAN is typically 25 to 35% too narrow, by our tests."], "caution": "Some of these results are doubtful; see the notes after them.", "values": {"refractive_index_at_long_wavelengths": 1.71, "electronic_permittivity": 2.92, "refractive_index_at_589_nm": 1.73, "refractive_index_at_589_nm_by_polarisation": {"across c": 1.74, "along c": 1.71}, "birefringence_at_long_wavelengths": 0.022, "birefringence_at_589_nm": 0.023, "abbe_number": 52, "onset_of_direct_absorption_at_1_per_μm_eV": 7.17, "onset_above_band_gap_eV": 0.29, "onset_of_direct_absorption_at_10_per_μm_eV": 7.68, "direct_absorption_at_589_nm_per_μm": 0, "efficiency_of_an_ideal_solar_cell_0.5_μm_thick_by_direct_absorption_percent": 0.0}, "structure": {"cell": {"a": 4.161, "c": 7.26}, "sites": [["Sr", "1a", 0, 0, 0], ["Sr", "1b", 0.5, 0.5, 0.3807], ["Br", "1a", 0, 0, 0.5545], ["Cl", "1b", 0.5, 0.5, 0.8535], ["F", "2c", 0.5, 0, 0.1936]], "relaxed_in": "r²SCAN", "starting_structure": "a calculated one, made by putting other elements into a structure from the Materials Project or the Crystallography Open Database and relaxing it with the learned potential PET-OMat"}, "ground_state": {"method": "r²SCAN", "program": "dft", "energy_above_hull_meV_per_atom": 6, "magnetic_order": "none"}, "notes_on_the_results": {"notes": ["Every transition is moved up by 0.73 eV, which makes the least direct gap 6.88 eV, as in HSE06. That is also its band gap.", "The transition across r²SCAN's least direct gap, at Γ, is weak: its Kane energy 2|p|²/m is 0.43 eV, as a mean over polarisations (0.64 across c and 0.00 along c). That is summed over the 2 transitions within about 0.03 eV of the lowest. The first transition at that point whose mean Kane energy is 1 eV or more lies 0.32 eV higher.", "Some polarisation reaches 1 per μm at 7.13 eV, and at 7.24 eV all of them do, a spread of 0.10 eV. By axis, it is first reached at 7.13 eV across c and 7.24 eV along c.", "Up to 14 eV, the mean ε₂, smoothed by 0.1 eV, has peaks of 7.0 at 9.0 eV and 2.9 at 12.9 eV.", "Spin–orbit coupling, which is left out, narrows the least direct gap by 0.15 eV, and may move the onsets by as much."]}, "run_times": {"this_property": ["HSE06 single point with band energies (6 atoms, 75 k-points, bands at 3 k-points): 6 s on 16 vCPUs (Intel Xeon).", "r²SCAN single point with independent-particle optics (6 atoms, 128 k-points, 61 bands, k·p interpolation between the k-points): 20 s on 4 vCPUs (AMD EPYC).", "r²SCAN single point with independent-particle optics (6 atoms, 128 k-points, 1 k-point for the optics, 27 empty bands): 14 s on 4 vCPUs (Intel Xeon).", "Together these used 3.9 vCPU-minutes."]}}